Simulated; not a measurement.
{"formula": "CrNiPt3", "space_group": "Cmcm", "property": "relaxed structure and formation energy", "method": {"name": "r²SCAN", "program": "our DFT code", "known_error": "On magnetic metals in our tests, it missed measured formation enthalpies by 0.08 eV per atom and volumes by 2% on average. Its competing phases and elements may have used any of our builds. Put on one zero, their energies agreed within 0.13 meV per atom in nine of ten, but about one magnetic run in fifty ended in another state."}, "notes": ["A learned potential took the relaxation's first steps, and DFT finished it. No distortion of lower symmetry was looked for, except any that an order of spins or orbitals brings, so the crystal may be unstable against one.", "The values with spin–orbit coupling rest on a further run, with no atom moved and the spins started along c. All the others leave it out. In our tests on six compounds, our DFT code and VASP differed by 0.01 eV per atom on average in the coupling's effect on the formation energy.", "The hull is built from a list of measured and predicted phases of these elements, in the same method. Most of those were relaxed by a learned potential and then loosely by DFT, which in a few left the potential's cell as it was.", "In our tests the cohesive energies of 22 transition metals missed by 0.4 eV per atom on average, and a compound carries its elements' errors in proportion.", "The states at the Fermi level are averaged over about 0.1 eV.", "A label such as Pt1 counts that element's sites, in the structure's order.", "The formation energy is relative to antiferromagnetic bcc Cr, ferromagnetic fcc Ni and fcc Pt.", "Our list of phases has no other structure of this formula, so none was compared.", "r²SCAN puts the magnetic metals Cr, Fe and Co too low in energy beside many of their compounds, so one that has been made can seem unstable, most of all where that element is among its competing phases. In our tests, the formation energies of CoSb, Co₂P, Zr₂Co, HfCo₂, FeGe, FeSi and Cr₃Si lay about 0.1 to 0.2 eV per atom above measured ones, but those of Pt's alloys with Cr or Fe (CrPt₃, FePt, FePt₃ and Fe₃Pt) lay about as far below.", "r²SCAN can give a metal moments that are too large, or that the real one lacks, and can choose the wrong order."], "values": {"formation_energy_eV_per_atom": -0.274, "energy_above_hull_meV_per_atom": 26, "cohesive_energy_eV_per_atom": 5.31, "band_gap_eV": 0.0, "states_at_fermi_level_per_eV_per_atom": 0.86, "unenhanced_sommerfeld_coefficient_mJ_per_K2_per_mol_of_atoms": 2.03, "density_g_per_cm3": 16.51, "volume_Å3_per_atom": 14.0, "magnetic_order": "antiferromagnetic", "kind_of_order_is_decided_in_this_method": true, "net_moment_μB_per_formula_unit": 0.0, "formation_energy_with_spin_orbit_eV_per_atom": -0.26, "band_gap_with_spin_orbit_eV": 0.0, "states_at_fermi_level_with_spin_orbit_per_eV_per_atom": 0.89, "dimensions_of_bonding": 3, "is_polar": false, "nearest_neighbours_Å": {"Cr–Pt": 2.63, "Ni–Pt": 2.63}, "neighbours": {"Cr": "8 Pt (2 at 2.63, 2 at 2.66 and 4 at 2.67 Å) and 4 Ni at 2.72 Å [cuboctahedron]", "Ni": "8 Pt (2 at 2.63, 2 at 2.64 and 4 at 2.68 Å) and 4 Cr at 2.72 Å [cuboctahedron]", "Pt1": "2 Ni at 2.64 Å, 2 Cr at 2.66 Å and 8 Pt (4 at 2.72, 2 at 2.84 and 2 at 2.87 Å) [cuboctahedron]", "Pt2": "4 Cr at 2.67 Å, 4 Ni at 2.68 Å and 4 Pt at 2.72 Å [cuboctahedron]", "Pt3": "2 Ni at 2.63 Å, 2 Cr at 2.63 Å and 8 Pt (4 at 2.72, 2 at 2.87 and 2 at 2.89 Å) [cuboctahedron]"}, "shortest_distances_of_other_pairs_Å": {"Cr–Cr": 3.84, "Ni–Ni": 3.84}, "lowest_mixture_of_other_formulas": [{"formula": "CrPt2", "space_group": "I4/mmm", "share_of_atoms": 0.6, "formation_energy_eV_per_atom": -0.413, "structure_is_from": "our own calculations"}, {"formula": "NiPt", "space_group": "P4/mmm", "share_of_atoms": 0.4, "formation_energy_eV_per_atom": -0.132, "structure_is_from": "the Materials Project"}], "energy_above_that_mixture_meV_per_atom": 26}, "structure": {"cell": {"a": 3.858, "b": 18.879, "c": 3.844}, "sites": [["Cr", "4c", 0, 0.1521, 0.25], ["Ni", "4c", 0, 0.3486, 0.25], ["Pt", "4c", 0, 0.5553, 0.25], ["Pt", "4c", 0, 0.7501, 0.25], ["Pt", "4c", 0, 0.9429, 0.25]], "relaxed_in": "r²SCAN", "before_relaxation": {"source": "a calculated one from the Alexandria database", "space_group": "Cmcm", "cell": {"a": 3.87, "b": 18.96, "c": 3.861}, "sites": [["Cr", "4c", 0, 0.1524, 0.25], ["Ni", "4c", 0, 0.3485, 0.25], ["Pt", "4c", 0, 0.5557, 0.25], ["Pt", "4c", 0, 0.7499, 0.25], ["Pt", "4c", 0, 0.9421, 0.25]]}}, "run_times": {"relaxation_and_ground_state": ["The learned potential PET-OMat, first guess at the structure, which DFT may not use (10 atoms): 9 s on 4 vCPUs (AMD EPYC).", "Our DFT code, r²SCAN single point, 8 runs (10 atoms): from 15 s (360 k-points, light settings) to 53 s (360 k-points, spin-polarised, light settings) on 4 vCPUs (AMD EPYC), summing to 4.5 min.", "Our DFT code, r²SCAN single point, 18 runs (spin-polarised): from 14 s (10 atoms, 384 k-points, light settings) to 57 s (20 atoms, 192 k-points, light settings) on 16 vCPUs, summing to 9.5 min.", "Our DFT code, r²SCAN relaxation, 6 runs (spin-polarised): from 21 s (10 atoms, 320 k-points, 5 steps) to 40 s (10 atoms, 640 k-points, 4 steps) on 16 vCPUs (AMD EPYC), summing to 3.0 min.", "Our DFT code, r²SCAN single point with band energies (20 atoms, 320 k-points, bands at 180 k-points, spin-polarised): 72 s on 16 vCPUs (AMD EPYC).", "Our DFT code, r²SCAN single point with density of states (20 atoms, 98 k-points, 784-point k-mesh for the density of states, spin-polarised): 36 s on 16 vCPUs (AMD EPYC).", "Our DFT code, r²SCAN+SOC single point with density of states (20 atoms, 98 k-points, 784-point k-mesh for the density of states): 3.0 min on 16 vCPUs (AMD EPYC).", "Together these used 4.9 vCPU-hours."]}}